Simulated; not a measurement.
{"formula": "Mn5Fe(PO4)6", "space_group": "P1", "property": "effective masses", "method": {"name": "r²SCAN+U without spin–orbit coupling or phonons, as the bare bands' conductivity masses, averaged over each edge's carriers at 300 K", "program": "The DFT code and BoltzTraP2 26.3.1"}, "notes": ["A carrier's mass is the harmonic mean over directions.", "The distance to the next band is the least at one k-point, among the states within 0.1 eV of the edge.", "A density-of-states mass is that of one band with both spins which would hold as many carriers.", "The moments are held in their order, which a real crystal may have lost at 300 K. Another order, even of nearly the same energy, can halve or double a heavy mass.", "Values are capped at 50 mₑ. A heavier mass is only rough, and the interpolation's noise can make it far too light.", "These masses can depend strongly on the U, and with the same U two codes differed by a quarter in one of our tests. Real carriers in such a crystal may hop as small polarons, which are left out.", "Coordinates of k are in the reciprocal axes of the conventional cell.", "The remaining notes are on the crystal's structure and ground state.", "In our tests on oxides, the gap in r²SCAN with a U missed measured ones by 0.5 eV on average, and was about as often too wide as too narrow.", "r²SCAN+U can choose the wrong magnetic order, or give one to a crystal that really has none.", "With a U, an order of the d orbitals can distort a crystal far more than it really does."], "caution": "Some of these results are doubtful; see the notes after them.", "values": {"electron_mass_mₑ": 1.2, "electron_masses_by_direction_mₑ": {"at 3° from [1−10]": 0.75, "at 3° from [110]": 0.95, "at 2° from the normal to the ab plane": "over 50"}, "electron_density_of_states_mass_mₑ": 1.6, "effective_density_of_conduction_states_at_300_K_per_cm3": 5e+19, "conduction_bottom_at": "zone-boundary point k = (0, 0, 0.5)", "distance_to_the_next_conduction_band_of_its_spin_eV": 0.45, "distance_to_the_conduction_bottom_of_the_other_spin_eV": 0.4, "hole_mass_mₑ": 4.2, "hole_masses_by_direction_mₑ": {"at 12° from the normal to the ab plane": 2.0, "at 12° from [111]": 5.9, "at 10° from [1−10]": 22}, "hole_density_of_states_mass_mₑ": 4.4, "effective_density_of_valence_states_at_300_K_per_cm3": 2.3e+20, "valence_top_at": "zone-boundary point k = (0.5, 0, 0)", "distance_to_the_next_valence_band_of_its_spin_eV": 0.19, "distance_to_the_valence_top_of_the_other_spin_eV": 0.27}, "structure": {"cell": {"a": 8.411, "b": 8.438, "c": 8.47, "alpha": 60.41, "beta": 60.43, "gamma": 89.81}, "sites": [["Mn", "1a", 0, 0, 0], ["Mn", "1a", 0.0663, 0.352, 0.2981], ["Mn", "1a", 0.1404, 0.7118, 0.5774], ["Mn", "1a", 0.5006, 0.4968, 0.0051], ["Mn", "1a", 0.5728, 0.855, 0.2921], ["Fe", "1a", 0.6354, 0.2101, 0.5825], ["P", "1a", 0.3168, 0.1027, 0.0875], ["P", "1a", 0.3195, 0.8109, 0.7927], ["P", "1a", 0.3201, 0.4025, 0.4921], ["P", "1a", 0.8147, 0.6014, 0.5111], ["P", "1a", 0.8215, 0.8909, 0.7909], ["P", "1a", 0.8266, 0.3206, 0.0731], ["O", "1a", 0.0014, 0.6728, 0.4808], ["O", "1a", 0.0061, 0.4804, 0.852], ["O", "1a", 0.0075, 0.8529, 0.6721], ["O", "1a", 0.1325, 0.0553, 0.1059], ["O", "1a", 0.1364, 0.8414, 0.9285], ["O", "1a", 0.137, 0.2447, 0.6939], ["O", "1a", 0.3103, 0.2713, 0.118], ["O", "1a", 0.3132, 0.6131, 0.9632], ["O", "1a", 0.317, 0.4316, 0.2966], ["O", "1a", 0.3254, 0.7904, 0.6168], ["O", "1a", 0.3246, 0.9357, 0.2773], ["O", "1a", 0.3288, 0.5998, 0.4661], ["O", "1a", 0.4988, 0.15, 0.878], ["O", "1a", 0.5021, 0.9714, 0.6611], ["O", "1a", 0.5039, 0.3708, 0.4734], ["O", "1a", 0.6348, 0.5259, 0.7396], ["O", "1a", 0.637, 0.3555, 0.1064], ["O", "1a", 0.6393, 0.7325, 0.9067], ["O", "1a", 0.7857, 0.7616, 0.3454], ["O", "1a", 0.8044, 0.9013, 0.9757], ["O", "1a", 0.8114, 0.1259, 0.0966], ["O", "1a", 0.8372, 0.0854, 0.613], ["O", "1a", 0.8386, 0.4384, 0.4757], ["O", "1a", 0.844, 0.3024, 0.2527]], "relaxed_in": "r²SCAN+U (U = 1.7 eV on Mn and 2.5 eV on Fe)", "starting_structure": "a calculated one from the Materials Project"}, "ground_state": {"method": "r²SCAN+U", "program": "dft", "energy_above_hull_meV_per_atom": 48, "magnetic_order": "ferrimagnetic"}, "notes_on_the_results": {"notes": ["Electrons, whose edge lies at the zone-boundary point k = (0, 0, 0.5): 0.75 mₑ at 3° from [1−10], 0.95 at 3° from [110] and 52 at 2° from the normal to the ab plane, with a harmonic mean of 1.24. Their density-of-states mass, that of one band with both spins which would hold as many carriers as all their valleys do, is 1.59 mₑ. At the edge's own wavevector, the next band of its spin lies 0.55 eV higher. Among the states within 0.1 eV of the edge, that vertical distance falls to about 0.45 eV. The other spin's edge lies about 0.40 eV higher.", "HSE06 puts the valence top at zone-boundary point k = (0, 0.5, 0), so the holes' masses may differ from these.", "The gap of these bands, 0.76 eV, is well under HSE06's, 2.01, but HSE06 can overstate the gaps of such compounds, so either may be the nearer.", "The remaining notes are on the crystal's structure and ground state.", "The crystal's relaxation began in space group R3 with 36 atoms in the primitive cell, and didn't keep that symmetry."], "on_the_method": {"known_error": "We have no test on magnets or on bands as narrow as its holes', whose masses depend strongly on the functional and the U, and whose real carriers often hop as small polarons."}}, "run_times": {"this_property": ["r²SCAN+U single point with band energies, 5 runs (36 atoms, 5×5×5 k-mesh, spin-polarised): from 2.2 min (bands at 63 k-points) to 7.1 min (bands at 320 k-points) on 16 vCPUs (AMD EPYC), summing to 26 min.", "BoltzTraP2, band interpolation and Boltzmann transport (36 atoms, 8 bands, 588 irreducible k-points): 6 s on 4 vCPUs (AMD EPYC).", "Together these used 6.9 vCPU-hours."]}}